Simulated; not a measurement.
{"formula": "Ag3AsO4", "space_group": "P-43n", "property": "barrier to an ion's migration", "of": {"ion": "Ag", "charge": 1, "mechanism": "vacancy", "path": "the easiest that leads in all three directions"}, "method": {"name": "r²SCAN in a supercell, on paths from nudged elastic bands in the learned potential PET-MAD", "program": "The DFT code, with UPET 0.3.1 and ASE 3.30 for the paths", "known_error": "For vacancies of singly charged cations in eleven crystals in our tests, plain r²SCAN missed measured barriers by 0.1 eV on average, and at worst by 0.3 eV."}, "notes": ["The barrier is the least energy, above the lowest form of one isolated vacancy, at which the hops that were found join into one network in three directions. The energy to make the vacancy, its binding to other defects, and zero-point motion are left out.", "The potential's own figures and the size corrections come from structures that the learned potential PET-MAD relaxed and DFT didn't. The potential was trained on r²SCAN, and has no notion of charge.", "Each energy has its own size correction, for the strain between the defect and its periodic copies, which the potential finds in a cell of 256 atoms.", "The search follows a limited number of forms and hops, and can miss a lower path.", "Fixed settings of the search for hops, unless a run says otherwise: BFGS relaxes the defect's forms to 0.015 eV/Å or for 150 steps, whichever comes first. Each hop is first relaxed halfway along, in up to 5 of the roomiest ways past the atoms in between. Only hops that may bear on a barrier, and a few more, get a band, by one of those ways. Another way gets one only if its middle lies below that band's top, so a lower way can be missed. A band starts with 5 to 9 images between its ends, and has springs of 1 eV/Å² and the improved tangent. FIRE moves it to 0.3 eV/Å or for 25 steps, and then, with its top image climbing and looser limits for the others, to 0.04 eV/Å or for 80 steps. A band that passes a resting place is split there. A top image that hasn't settled is then moved on its own, by BFGS. A hop is given up if its ends relax to other places, if over 0.12 eV/Å is left on its top image, or if an atom jumps over 2.2 Å between images. In a larger cell BFGS relaxes each form and saddle to 0.01 eV/Å or for 110 steps, with a saddle kept from moving along its band. Any band still running 120 minutes into the search is stopped, and so is any relaxation at 180 minutes.", "Fixed settings of DFT's correction of a hop: it takes up to 10 quasi-Newton steps, which start from the potential's force constants and move no atom over 0.2 Å. They end once the next is predicted to change the energy by under 0.02 eV, or 0.06 after the last that is allowed, and that change is added. A saddle whose first forces reach 0.15 eV/Å (rms) is also tested by a step off it, if any step is left.", "The remaining notes are on the crystal's structure and ground state.", "A real form can lie above another if it is made at high pressure or temperature. DFT can also misrank two forms, as r²SCAN puts rutile above anatase, and hcp Co above bcc.", "r²SCAN puts Cu's and Ag's filled d levels too high, so such a compound's gap is typically 0.8 to 1.5 eV too narrow, and can close."], "caution": "Some of these results are doubtful; see the notes after them.", "values": {"barrier_in_all_three_directions_eV": 0.28, "hops_calculated_in_DFT": [{"between": "two Ag sites", "length_Å": 3.76, "direction": "along ⟨211⟩", "saddle_above_the_lowest_form_eV": 0.28}], "neighbours_of_the_moving_ion": {"at_the_limiting_saddle": "4 O at 2.24 to 2.52 Å, 1 more O at 3.09 Å and 4 As at 3.22 to 3.60 Å", "nearest_other_atom_there": "Ag at 2.85 Å", "nearest_O_there_had_they_not_moved": "2.05 to 2.71 Å", "nearest_O_when_it_is_on_its_lattice_site": "4 at 2.37 Å"}, "size_correction_in_the_barrier_eV": 0.01, "by_the_learned_potential_alone": {"barrier_in_all_three_directions_eV": 0.28, "energies_along_the_limiting_hop_without_size_correction_eV": [0.01, 0.11, 0.22, 0.25, 0.27, 0.24, 0.19, 0.09, 0.01], "limiting_hop_bows_by_Å": 0.5}}, "structure": {"cell": {"a": 6.139}, "sites": [["Ag", "6c", 0.25, 0.5, 0], ["As", "2a", 0, 0, 0], ["O", "8e", 0.1601, 0.1601, 0.1601]], "relaxed_in": "r²SCAN", "starting_structure": "a calculated one from the Materials Project"}, "ground_state": {"method": "r²SCAN", "program": "dft", "energy_above_hull_meV_per_atom": 9, "magnetic_order": "none"}, "notes_on_the_results": {"notes": ["The supercell has 64 atoms and repeats every 10.6 Å, with the crystal's lattice held. The vacancy is made by removing Ag⁺, against a uniform background charge, so no polaron goes with it. The crystal's gap is too narrow to tell whether the vacancy keeps that charge, or passes some of it to the bands.", "In PET-MAD the perfect supercell is slightly unstable: relaxed from small random shifts, its atoms end up to 0.34 Å from their sites, and its energy falls by 3.4 meV per atom, or 0.22 eV in all. The hops are those of the distorted supercell, with one of each kind standing for the rest.", "On the potential's vacancy and saddle, r²SCAN found forces of 0.08 eV/Å (rms). Relaxing them in r²SCAN moved atoms by up to 0.09 Å. That took 1 step for the vacancy and 1 step for the saddle.", "Of 2 candidate hops, the potential has a finished band for each. With no correction for the cell's size, it has the limiting hop's top at 0.27 eV. The lowest hop that this calculation left to the potential is one of 3.07 Å along ⟨100⟩, with its top at 0.10 eV.", "The easiest path, which crosses the crystal along ⟨100⟩, or along a like direction in a separate row, takes 0.07 eV, by a calculation that rests partly on structures which only the potential relaxed.", "In the supercell the potential has 0.10 eV for the saddle that limits its own easiest path, and on the same structures, with no atom moved, a second potential, PET-OMat, has 0.08 eV.", "The remaining notes are on the crystal's structure and ground state.", "The crystal lies 9 meV per atom above another structure of this formula, one built by analogy with a form of Ag₃VO₄, in space group C2/c."]}, "run_times": {"this_property": ["The learned potential PET-MAD, relaxations and nudged elastic bands for a vacancy's hops, then single points of the smaller cell in PET-OMat (63 atoms, at least 2 paths, minima and saddles relaxed again with 255 atoms): 2.2 min on 16 vCPUs (Intel Xeon).", "The learned potential PET-MAD, finite-difference Hessian to precondition DFT's steps, 2 runs (63 atoms): 37 to 43 s each on 4 vCPUs (Intel Xeon).", "r²SCAN single point, 4 runs (63 atoms, 4×4×4 k-mesh, charged cell): 3.0 to 3.1 min each on 16 vCPUs (AMD EPYC), summing to 12 min.", "Together these used 3.9 vCPU-hours."]}}